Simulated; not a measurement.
{"formula": "K4SnAs2F14", "space_group": "P-1", "property": "refractive index and optical absorption", "method": {"name": "r²SCAN by independent particles, moved to HSE06's gap, without excitons, local fields, phonons or spin–orbit coupling", "program": "dft", "known_error": "In our tests on 54 crystals with direct gaps over 1.2 eV, it missed the refractive index measured below the gap by 3% on average, while Abbe numbers were about a quarter too high, and absorption near the edge was often only half the measured."}, "notes": ["The onsets rest on HSE06's gap, which is too narrow in such halides, and leave out excitons, which lower a real edge and so take back part of that error. In our tests on five, that gap lay from 1.5 eV under the measured edge of absorption to 0.3 above it.", "Coordinates of k are in the reciprocal axes of the conventional cell.", "The remaining notes are on the crystal's structure and ground state.", "The gap of a halide in r²SCAN is typically 25 to 35% too narrow, by our tests."], "values": {"refractive_index_at_long_wavelengths": 1.48, "electronic_permittivity": 2.19, "refractive_index_at_589_nm": 1.49, "refractive_index_at_589_nm_by_polarisation": {"at 53° from c": 1.46, "at 30° from a": 1.49, "at 37° from b": 1.52}, "birefringence_at_long_wavelengths": 0.054, "birefringence_at_589_nm": 0.057, "abbe_number": 63, "onset_of_direct_absorption_at_1_per_μm_eV": 6.56, "onset_above_band_gap_eV": 0.13, "onset_of_direct_absorption_at_10_per_μm_eV": 6.7, "direct_absorption_at_589_nm_per_μm": 0, "efficiency_of_an_ideal_solar_cell_0.5_μm_thick_by_direct_absorption_percent": 0.0}, "structure": {"cell": {"a": 6.732, "b": 7.258, "c": 7.588, "alpha": 92.51, "beta": 90.56, "gamma": 115}, "sites": [["K", "2i", 0.1542, 0.249, 0.5874], ["K", "2i", 0.2911, 0.5578, 0.1334], ["Sn", "1a", 0, 0, 0], ["As", "2i", 0.3623, 0.7867, 0.6716], ["F", "2i", 0.052, 0.7585, 0.0531], ["F", "2i", 0.0818, 0.6096, 0.6695], ["F", "2i", 0.1257, 0.127, 0.2345], ["F", "2i", 0.2644, 0.9219, 0.5061], ["F", "2i", 0.2888, 0.1335, 0.8913], ["F", "2i", 0.4023, 0.5752, 0.7972], ["F", "2i", 0.415, 0.6611, 0.483]], "relaxed_in": "r²SCAN", "starting_structure": "a guess, made by putting other elements into another crystal's structure, and relaxing or resizing it with learned potentials"}, "ground_state": {"method": "r²SCAN", "program": "dft", "energy_above_hull_meV_per_atom": 0, "magnetic_order": "none"}, "notes_on_the_results": {"notes": ["Every transition is moved up by 1.04 eV, which makes the least direct gap 6.43 eV, as in HSE06. That is also its band gap.", "The transition across r²SCAN's least direct gap, at the zone-boundary point k = (0.5, −0.5, 0), is forbidden or nearly so: its Kane energy 2|p|²/m is under 0.01 eV. The first transition at that point whose mean Kane energy is 1 eV or more lies 2.17 eV higher.", "Some polarisation reaches 1 per μm at 6.52 eV, and at 6.68 eV all of them do, a spread of 0.16 eV. The first polarisation lies at 25° from a and the last at 53° from c, 84° apart.", "Up to 13 eV, the mean ε₂, smoothed by 0.1 eV, has 5 peaks, of which the lowest in energy and the most prominent are 1.0 at 7.2 eV, 3.2 at 9.0 eV, 1.6 at 10.6 eV and 1.8 at 12.4 eV."]}, "run_times": {"this_property": ["HSE06 single point with band energies (21 atoms, 3×3×3 k-mesh, bands at 7 k-points): 21 s on 16 vCPUs (AMD EPYC).", "r²SCAN single point with independent-particle optics (21 atoms, 60 k-points, 158 bands, k·p interpolation between the k-points): 21 s on 16 vCPUs (AMD EPYC).", "r²SCAN single point with independent-particle optics (21 atoms, 60 k-points, 1 k-point for the optics, 43 empty bands): 12 s on 16 vCPUs (AMD EPYC).", "Together these used 14 vCPU-minutes."]}}